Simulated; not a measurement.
{"step": "Ge–H → H in one of that atom's back bonds", "site": "a dangling bond on Ge, backed by two Si and one Ge", "place": "0.9 Å into the Si₀.₂₅Ge₀.₇₅ from interface 1, relaxed Si₀.₂₅Ge₀.₇₅(001) under SiO₂", "stack": "SiO₂ on relaxed Si₀.₂₅Ge₀.₇₅(001)", "series": ["the step X–H → H in one of that atom's back bonds (X is the site's own atom), at the dangling bonds in a stack of SiO₂ on relaxed Si₀.₂₅Ge₀.₇₅(001)", "X–H → H in one of that atom's back bonds (X is the site's own atom), at the dangling bond that H106 leaves in a stack of SiO₂ on relaxed Si₀.₇₅Ge₀.₂₅(001), and in stacks of the same bonding, by the channel's share of Ge"], "model": "The clean cell has 212 atoms and is 11.2 × 11.2 Å in the plane. It repeats 18 Å of Si₀.₂₅Ge₀.₇₅ and 12 Å of amorphous SiO₂, with no vacuum. In the plane the Si₀.₂₅Ge₀.₇₅ has r²SCAN's lattice constant (a = 5.611 Å). The alloy is ordered, but its atoms that bond to the film's anions are all Si, and those that bear H are Ge. Its band edges are those of a 16-atom cell of another order, which in r²SCAN lay within 0.06 eV (about 10% of the gap) of the mean of six random 64-atom ones. The film is one small, fully bonded network of about 2.2 g/cm³, which stands in for the glass. The channel's atoms with one, two and three bonds to O number 5, 2 and 1 at interface 1, and 4, 3 and 2 at interface 2. The cell has the bonds of a model of SiO₂ on relaxed Si₀.₅Ge₀.₅(001). That is one of 48 networks that were annealed by switching bonds under a model of springs, with four H atoms on chosen sorts of site. The learned potential PET-MAD relaxed the lowest, and r²SCAN chose among eight for a low energy, a clean gap, a small field in the channel and a usual density. The cell was aged until 47 anneals and pushes with PET-MAD proposed nothing that r²SCAN put 0.01 eV lower. r²SCAN then relaxed its atoms and its period. A real interface has many local structures, and this is only one. The alloy's order has two planes of pure Ge and two of half Ge in turn, which a trend with depth will follow.", "method": "Plane-wave PAW DFT in our DFT code, with waves that fade out about a cutoff of 510 eV and end at 561, the one k-point (¼, ¼, ¼) and 0.01 eV of Gaussian smearing. A model of springs sketched routes for this step, with its possible partners and the sides from which they meet. A learned potential followed those, and proposed 3 routes. The meta-GGA r²SCAN took a single point at each one's top, and relaxed the ends of each, with all atoms free in a fixed lattice. It ran a climbing-image nudged elastic band of five inner images on 3 of them, and the one with about the lowest top is given, with a preference for the named bonds and for low ends. The screened hybrid HSE06 then relaxed that route's ends and band again. The values in the double range-separated hybrid HISS are single points on HSE06's structures. The values in the GGA RPBE are single points on r²SCAN's structures. The periodic images of each stage's fitted dipole are removed by this study's own model of layered dielectrics. Every functional's start, top and end were solved with a search for lower electronic states. This is one step at one site of one model, and another mechanism can be lower. The energies have no vibrations, tunnelling or temperature.", "known_errors": "Against 10 measured activation energies of H₂'s reaction with dangling bonds and of the H's loss, with zero-point terms, HSE06 was 0.35 eV off on average (16% of their size). That missed our marks, but beat predicting no change between like cases. The others' mean misses were: HISS 0.36 eV (17%), r²SCAN 0.39 eV (18%). At the Si and Ge of a channel, its barriers counted from H₂ in the gas were on average 0.33 eV too low (21%), and its energies to free an H atom 0.48 eV too high (18%). Some of the measured barriers count from H₂ dissolved in the oxide, which could move that first error by 0.1 eV (6%) either way. Those are all in Si, SiGe, SiC or SiO₂, and no other material's, passivant's or step's energy was checked. In 162 cases drawn at random, a wider search from another seed found a top over 0.1 eV lower in r²SCAN for 11, by up to 1.05 eV (65% of its barrier). In 124 cases, VASP's r²SCAN barrier on the same structures differed by 0.01 eV on average (0.9%).", "notes": ["In r²SCAN another route's end, with the products placed otherwise, lies 0.51 eV under this one's, so the barrier from there is that much higher.", "The two paths differ in whether Ge91–Ge102 changes, so some of the functionals' spread may come from that."], "conventions": "The reaction energy is the end's less the start's. Each is this route's own local minimum, with the reactants or the products side by side, and their lowest form can lie well under it. Atoms keep their numbers in the clean stack, but for added ones and the site's own H, which follow those, and z runs across the layers. Each near atom is given in one periodic image, so a bond may cross the cell's edge. An IAO charge is an atom's charge in our DFT code's intrinsic atomic orbitals.", "bonds_in_HSE06": {"broken": ["Ge91–Ge102"], "formed": ["Ge91–H213"]}, "barrier_eV": {"HSE06": 1.63, "HISS": 1.8, "r²SCAN": 1.56, "RPBE": 1.44}, "reverse_barrier_eV": {"HSE06": 0.25, "HISS": 0.25, "r²SCAN": 0.18, "RPBE": 0.22}, "reaction_energy_eV": {"HSE06": 1.39, "HISS": 1.55, "r²SCAN": 1.37, "RPBE": 1.22}, "agreement_of_the_functionals": {"spread_of_the_barrier": "0.36 eV, or 22% of HSE06's barrier", "all_give_the_reaction_energy_one_sign": true}, "paths": {"HSE06": {"distance_along_it_angstrom": [0.0, 0.6, 1.24, 1.93, 2.69, 3.35, 4.02], "uncorrected_energy_eV": [0.0, 0.16, 0.97, 1.63, 1.52, 1.43, 1.39], "lengths_angstrom": {"Ge91–Ge102": [2.49, 2.47, 2.65, 3.08, 3.37, 3.2, 2.86], "Ge91–H213": [3.25, 2.87, 2.28, 1.81, 1.64, 1.64, 1.71]}}, "r²SCAN": {"distance_along_it_angstrom": [0.0, 0.6, 1.31, 1.94, 2.64, 3.33, 4.09], "uncorrected_energy_eV": [0.0, 0.16, 1.09, 1.56, 1.48, 1.41, 1.37], "lengths_angstrom": {"Ge91–Ge102": [2.49, 2.47, 2.7, 3.1, 3.36, 3.19, 2.78], "Ge91–H213": [3.24, 2.87, 2.21, 1.81, 1.65, 1.65, 1.75]}}}, "hydrogen's_vibrations_in_r²SCAN": {"moving_atoms_with_all_others_held": ["H213"], "harmonic_modes_per_cm": {"start": [579, 633, 2049], "top": [427, 645, 1621], "end": [399, 1004, 1284]}, "note": "The top's unstable mode needs atoms that are held here, so it isn't among these, and the top's zero-point term keeps a mode too many.", "zero_point_energy_to_add_eV": {"barrier": {"H": -0.035, "D": -0.025}, "reverse_barrier": {"H": 0.0, "D": 0.0}, "reaction_energy": {"H": -0.036, "D": -0.025}}}, "rates": {"about": "Estimates as (kT/h) exp(−barrier/kT), with any zero-point term above, and with no entropy or tunnelling. They are for atoms that already lie as at that end, so the supply of a reactant isn't in them. A barrier under 0.15 eV has none, nor has a path with no top between its ends, or an end that is held or that lies over a dip. The isotope ratio is from the harmonic partition functions of the modes above. An error of 0.1 eV is a factor of 18 at 125 °C, and of 6 at 400 °C.", "forward at 125 °C": {"log10_per_second": {"HSE06": -7.3, "HISS": -9.4, "r²SCAN": -6.4, "RPBE": -4.9}, "spread_in_decades": 4.5, "rate_over_that_with_D_for_every_moving_H": 1.3}, "forward at 400 °C": {"log10_per_second": {"HSE06": 1.2, "HISS": -0.1, "r²SCAN": 1.7, "RPBE": 2.6}, "spread_in_decades": 2.7, "rate_over_that_with_D_for_every_moving_H": 1.1}, "reverse at 125 °C": {"log10_per_second": {"HSE06": 9.8, "HISS": 9.8, "r²SCAN": 10.6, "RPBE": 10.1}, "spread_in_decades": 0.8, "rate_over_that_with_D_for_every_moving_H": 1.0}, "reverse at 400 °C": {"log10_per_second": {"HSE06": 11.3, "HISS": 11.3, "r²SCAN": 11.8, "RPBE": 11.5}, "spread_in_decades": 0.5, "rate_over_that_with_D_for_every_moving_H": 1.0}}, "electrons_in_HSE06": {"gap of Si₀.₂₅Ge₀.₇₅, eV": 0.83, "start": {"iao_charges": {"H213": -0.05, "Ge102": -0.05, "Ge91": -0.08}}, "top": {"iao_charges": {"H213": -0.02, "Ge102": -0.14, "Ge91": 0.01}, "localised orbitals over the valence edge of Si₀.₂₅Ge₀.₇₅": [{"eV": 1.24, "spin": "both", "filling": 0.0, "largest_shares": {"Ge102": 0.1, "Ge91": 0.09, "Si99": 0.04, "Ge88": 0.04}}]}, "end": {"iao_charges": {"H213": -0.01, "Ge102": -0.16, "Ge91": 0.03}}}, "ends_in_HSE06": {"start": [{"atom": "H213", "bonds_angstrom": {"Ge102": 1.537}}, {"atom": "Ge102", "bonds_angstrom": {"H213": 1.537, "Si105": 2.397, "Si94": 2.416, "Ge91": 2.491}, "bond_angles_degrees": [104.9, 105.4, 105.8, 108.0, 115.1, 116.9]}, {"atom": "Ge91", "bonds_angstrom": {"Si99": 2.449, "Ge88": 2.466, "Ge81": 2.489, "Ge102": 2.491}, "bond_angles_degrees": [93.4, 103.1, 105.7, 112.3, 117.5, 123.9]}], "end": [{"atom": "H213", "bonds_angstrom": {"Ge91": 1.711, "Ge102": 1.785}, "bond_angles_degrees": [109.7]}, {"atom": "Ge102", "bonds_angstrom": {"H213": 1.785, "Si105": 2.479, "Si94": 2.49}, "bond_angles_degrees": [75.9, 77.5, 104.9]}, {"atom": "Ge91", "bonds_angstrom": {"H213": 1.711, "Si99": 2.444, "Ge88": 2.477, "Ge81": 2.486}, "bond_angles_degrees": [83.3, 94.9, 108.1, 112.4, 114.3, 129.6]}]}, "near_atoms_in_HSE06_angstrom": {"start": {"H213": [-0.32, -1.3, 0.75], "Ge102": [-1.34, -0.25, 0.27], "Ge91": [-0.01, 1.37, -1.08], "O158": [0.87, 0.77, 2.44], "Ge81": [1.42, -0.11, -2.48], "Si105": [-2.36, 1.04, 2.02], "Si94": [-2.82, -1.44, -1.22], "Si90": [2.85, -1.58, -1.17], "Si133": [2.36, 0.18, 2.55], "Si99": [0.8, 3.38, 0.05], "O209": [-1.3, 2.14, 2.58], "O155": [2.26, -1.4, 2.65], "O182": [0.98, 3.25, 1.7], "Ge88": [-1.42, 2.64, -2.66], "Ge86": [-1.41, -2.85, -2.58], "O143": [-3.49, 1.82, 1.17], "Si97": [2.01, -3.59, -0.09], "O195": [1.83, -3.63, 1.57], "Ge89": [0.06, -4.33, -1.26], "O150": [-3.1, 0.36, 3.29], "O212": [-2.84, -3.54, 1.09], "Ge85": [-4.25, 0.0, -2.53], "Si101": [-4.04, -2.9, 0.13], "Si96": [-2.74, 4.07, -1.28], "Si92": [2.63, 4.14, -1.29], "Si103": [-4.19, 2.93, 0.22], "Ge80": [-2.83, 1.27, -4.06], "O178": [-1.28, -3.84, 3.26]}, "top, those over 0.1 Å from the start": {"H213": [0.0, 0.0, 0.0], "Ge102": [-1.32, -0.7, 0.64]}, "end, those over 0.1 Å from the start": {"H213": [-1.41, 0.82, -0.59], "Ge102": [-1.09, -0.58, 0.46], "Ge91": [0.07, 1.45, -1.17], "Si105": [-2.34, 0.94, 1.96]}}, "other_routes_in_r²SCAN": ["Its top lies 0.11 eV over the given one's.", "Its top lies 0.16 eV over the given one's."], "run_times": ["r²SCAN relaxation in our DFT code (212 atoms): 55 s on 16 vCPUs (AMD EPYC).", "r²SCAN single point with a search for lower states in our DFT code, 4 runs (212 atoms): 140 to 527 s each on 16 vCPUs (AMD EPYC, Intel Xeon).", "sketches of the reaction's routes from a model of springs: 5 s on 2 vCPUs (AMD EPYC).", "searches for saddles and their ends with a learned potential, and not DFT (212 atoms): 12 s on one shared H100.", "r²SCAN single point in our DFT code, 3 runs (212 atoms): 58 to 106 s each on 16 vCPUs (AMD EPYC, Intel Xeon).", "r²SCAN relaxation of a reaction's end in our DFT code, 6 runs (212 atoms): 78 to 257 s each on 16 vCPUs (AMD EPYC, Intel Xeon).", "r²SCAN elastic band in our DFT code, 3 runs (212 atoms): 915 to 2,197 s each on 16 vCPUs (AMD EPYC, Intel Xeon).", "HSE06 relaxation in our DFT code (212 atoms): 328 s on 16 vCPUs (AMD EPYC).", "HSE06 single point with a search for lower states in our DFT code (212 atoms): 38 s on one H200.", "HSE06 relaxation of a reaction's end in our DFT code, 2 runs (212 atoms): 207 to 438 s each on 16 vCPUs (AMD EPYC).", "HSE06 elastic band in our DFT code (212 atoms): 1,717 s on 32 vCPUs (Intel Xeon).", "HSE06 single point with a search for lower states in our DFT code, 3 runs (212 atoms): 673 to 838 s each on 32 vCPUs (AMD EPYC, Intel Xeon).", "HISS single point with a search for lower states in our DFT code, 3 runs (212 atoms): 751 to 1,276 s each on 32 vCPUs (AMD EPYC, Intel Xeon).", "HISS single point with a search for lower states in our DFT code (212 atoms): 64 s on one H100.", "RPBE single point with a search for lower states in our DFT code, 4 runs (212 atoms): 89 to 170 s each on 16 vCPUs (AMD EPYC, AMD EPYC 9755, Intel Xeon 6975P-C).", "r²SCAN displacements of hydrogen in our DFT code, 3 runs (212 atoms): 193 to 369 s each on 16 vCPUs (AMD EPYC)."]}